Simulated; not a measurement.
{"title": "Selective deposition: binding and first reactions of HfCp₂Cl₂ [dichlorobis(cyclopentadienyl)hafnium] on amorphous SiO₂ with 4.1 OH per nm²", "notation": "A star marks what is bound to the surface. Cp is cyclopentadienyl.", "series": [{"series": "Selective deposition: HfCp₂Cl₂ [dichlorobis(cyclopentadienyl)hafnium] on each surface", "what_changes": "the surface"}, {"series": "Selective deposition: each precursor on amorphous SiO₂ with 4.1 OH per nm²", "what_changes": "the precursor"}], "method": {"slab": "The slab was cut from a glass that the learned potential PET-MAD-S 1.6 quenched from the melt, and that r²SCAN+rVV10 relaxed to zero stress. Its lower part is held, and the cut bonds there are capped with H or OH. That potential chose which silanols to condense, and annealed the top, and r²SCAN+rVV10 then chose among several forms. For this record DFT relaxed all but the 34 held atoms of the slab's 101 (Si₂₉H₁₂O₆₀), in a periodic cell of 12.05 by 12.04 Å at 91° (1.45 nm²) that is 32.5 Å high.", "dft": "Plane-wave PAW DFT, with a cutoff of 540 eV (around which the plane waves fade out), the Γ point alone, Gaussian smearing of 0.01 eV and a dipole correction. Each gas is one molecule in a box, at the same cutoff. Structures were converged on r²SCAN+rVV10's own forces, to 0.03 eV/Å unless a doubt says otherwise, by our optimiser, in which a learned potential only chooses the next point. Each energy is then a single point with a search for lower electronic states, magnetic ones included. The values in HSE06-D3(BJ), optB88-vdW, rev-vdW-DF2 and ωB97M-V are such single points on r²SCAN+rVV10's structures, and not those methods' own minima or saddles.", "search_for_poses": "Poses of the whole molecule were proposed by the learned potential PET-MAD-S 1.6.0 and another learned potential, from 240 starts and by brief heating. DFT relaxed 7 of the lowest. The bound state is the lowest that stayed whole, of those and of the reactions' own starts, and a lower one may exist.", "search_for_reactions": "The sorts of reaction were chosen by rule, from the molecule's groups and the face's sites. Each was searched with the potential PET-MAD (PET-MAD-S 1.6, learned from r²SCAN without spin), with D3(BJ) added, from many docked starts at a few sites of each kind and from the lowest poses, by climbing from half-made bonds and by driving them. A second search with a learned potential proposed further paths. DFT followed the likeliest paths of the likeliest sorts, going by their tops and by how firmly their products are held. A product is its own path's, and a lower one may lie at another site. A saddle has a negative curvature in DFT, and was followed down on both sides. No barrier was searched for between the gas, the bound state and a path's own start. A lower path, or another reaction altogether, may exist.", "warnings": "The optimiser's points go through the program's interface for dynamics, which can warn of a trajectory's energy whenever the search jumps to an unrelated structure. A real change of electronic state at a given structure shows against its single point, and is then listed as a doubt.", "states": "All of these are r²SCAN+rVV10's, unless a key names another method. An atom's number is its place in the cell, and a bonded neighbour is any atom within about 1.3 times the sum of the covalent radii, which at a saddle can be a mere contact. Energies count from the surface before the step, with any arriving gas far away. An imaginary wavenumber is from DFT's curvature along a direction that the optimiser's model gave, so its size is a lower limit. A slab's gap and edges are those of the whole thin slab at its k-points, surface states and underside included, so they aren't the material's own. Where a molecule has no bound empty level, its LUMO is a state of its box. The dipole is the whole cell's, and is positive where its positive end is on top. Lists of vibrations hold the other atoms still, and so can give a smaller imaginary one. Positions are those of the molecule and the atoms that hold it, with the vacuum along +z."}, "known_errors": ["This method's transition states missed our check against measurements: r²SCAN+rVV10 put 18 of 19, mostly of small molecules on silicon and metals, lower against the gas than experiments do, and was off by 0.38 eV on average (76% of their mean size, or 3.7 decades in a rate at 250 °C), and rev-vdW-DF2 by 0.30 eV (59%). A second check judged r²SCAN+rVV10's mean errors by pass marks that we fixed beforehand. Its measurements are mostly of small molecules, and its desorptions mostly of weakly bound ones, near 200 K. The 55 free-energy barriers to desorption from metals were 22% off, mostly too high, which passes, but is no better than guessing one value for all (rev-vdW-DF2 was 30% off, mostly too low, and misses). Without Au and Ag r²SCAN+rVV10's error is 32%, which would miss. The 31 on bare oxides and graphite were 18% off, which passes (rev-vdW-DF2 was 29% off, and misses). The 20 prefactors of desorption were 1.5 decades off, mostly too high, which only just passes, but is no better than guessing one value for all. The 16 free-energy barriers to a first reaction on metals were 26% off, mostly too low, which misses (rev-vdW-DF2 was 26% off, mostly too low, and misses). The 14 free-energy barriers to a layer's decomposition on metals were 51% off, mostly too high, which misses, and is no better than guessing one value for all (rev-vdW-DF2 was 50% off, and misses). The worst was four times too high, in a perfect layer that left its fragments no free site, and 3 more layers gave no value. The 10 chances that a precursor reacts at a collision were 4.2 decades off, too high in 8, which misses, and is no better than guessing one value for all (rev-vdW-DF2 was 4.0 decades off, too high in 8, and misses). About half of those references are our estimates from the dose that saturates a face, whereas the calculation is for its best site. The 12 chances that H₂ or CH₄ reacts at a collision with a metal were 1.6 decades off, too high in 12, which passes (rev-vdW-DF2 was 1.0 decades off, too high in 10, and passes). The 43 full layers' densities were 27% off, which misses. On metals the outcome was right for 42 of 43 molecules that react on heating, and 18 of 27 that leave whole, which misses. Another 5 of its slowest cases hadn't ended. No rate was checked for a precursor of Mo, Ru or Hf, on a native oxide, or for any precursor on a layer.", "In r²SCAN+rVV10, 39 bound states moved by 0.02 eV on average (1% of the binding), and by 0.2 eV at most. The tops of 34 fastest reactions moved by 0.11 eV (11% of the barrier): four were lower by 0.1 to 0.5 eV, and three were higher, the worst by 0.8 and 1.2 eV. Once a slower reaction's top fell by 0.5 eV, which made it the fastest. Both searches share their potentials and their rules for sites, so they can miss the same path.", "Outside the rates, energies are electronic ones, extrapolated to no smearing, with no zero-point, thermal or entropy terms and no spin–orbit coupling. They hold for this slab and coverage, and the slab's size wasn't varied for this case.", "The face is one ideal slab, without steps, defects or impurities other than any that its description names, and it carries one such molecule in each cell.", "These are calculated steps on ideal slabs, and no forecast of whether or where a film grows, even where the methods agree. A rule that we built on such steps called 22 of 50 published cases of selective deposition rightly (44%), where always saying “no selectivity” gets 25.", "The SiO₂ slab isn't in its lowest form. The values here count from the slab as it was prepared, unless they say otherwise."], "doubts": ["This is one patch of 1.5 nm² of one glass, whose sites differ from each other and from other patches'. It has strained small rings, and hollows about 5 Å deep."], "binding": {"reference": "The binding counts from another form of the surface, 0.02 eV below the prepared one in r²SCAN+rVV10, which was met in this search, so that the surface's own rearrangement isn't taken for binding. “The surface alone” below is that form, whose levels and dipole can differ from the prepared one's.", "value": {"quantity": "adsorption energy, which is negative where it binds. With its sign turned it's the barrier to desorption, if none lies in the way of adsorption", "eV": {"r²SCAN+rVV10": -1.31, "HSE06-D3(BJ)": -1.51, "optB88-vdW": -1.56, "rev-vdW-DF2": -1.22, "ωB97M-V": -1.39}, "agreement": "The slab's 5 methods with dispersion agree on the sign, and span 0.34 eV, or 26% of r²SCAN+rVV10's value."}, "relaxed_poses_above_the_lowest_in_r²SCAN+rVV10_eV": "0.00, 0.07, 0.07, 0.08, 0.08, 0.09, 0.57. These are the relaxations' own energies, before any search for a lower magnetic state.", "held_by": "1 hydrogen bond between its Cl and the face's H", "shortest_distances_Å": {"its Cl to the face's H": 2.09}, "states": {"the surface alone": {"bonded_neighbours_Å": {"H93": "O92 0.96", "H99": "O98 0.96"}, "bader_charges_e": {"H93": 0.61, "H99": 0.62}, "gap_eV": {"r²SCAN+rVV10": 6.19, "HSE06-D3(BJ)": 7.32}, "band_edges_from_the_vacuum_eV": {"r²SCAN+rVV10": {"highest_filled": -7.93, "lowest_empty": -1.73}, "HSE06-D3(BJ)": {"highest_filled": -8.87, "lowest_empty": -1.55}}, "dipole_e_Å": -0.34}, "the free molecule": {"bonded_neighbours_Å": {"Hf102": "Cl124 2.40, Cl123 2.40, 10 C at 2.48 to 2.53", "C116": "H121 1.08, C117 1.41, C115 1.41, Hf102 2.53", "Cl124": "Hf102 2.40"}, "bader_charges_e": {"Hf102": 2.25, "C116": -0.12, "Cl124": -0.67}, "homo_lumo_gap_eV": {"r²SCAN+rVV10": 3.87, "HSE06-D3(BJ)": 4.66}}, "the bound molecule": {"bonded_neighbours_Å": {"H93": "O92 0.96", "H99": "O98 0.98", "Hf102": "Cl123 2.39, Cl124 2.44, 10 C at 2.46 to 2.53", "C116": "H121 1.08, C117 1.42, C115 1.42, Hf102 2.47", "Cl124": "Hf102 2.44"}, "bader_charges_e": {"H93": 0.62, "H99": 0.64, "Hf102": 2.24, "C116": -0.21, "Cl124": -0.68, "sum over the atoms from the gas": 0.07}, "gap_eV": {"r²SCAN+rVV10": 3.7, "HSE06-D3(BJ)": 4.51}, "dipole_e_Å": -0.22}}, "vibrations": {"method": "r²SCAN+rVV10, harmonic, with imaginary wavenumbers written as negative", "moving_atoms": "C10H11Cl2Hf", "zero_point_energy_less_the_reactants_eV": 0.03, "wavenumbers_per_cm": [3345, 3267, 3246, 3244, 3241, 3237, 3232, 3231, 3219, 3218, 3214, 1472, 1469, 1467, 1457, 1394, 1391, 1389, 1382, 1293, 1276, 1149, 1147, 1097, 1089, 1084, 1076, 1045, 1036, 1030, 1025, 952, 950, 938, 936, 931, 865, 862, 862, 860, 858, 856, 851, 846, 834, 827, 633, 628, 627, 621, 544, 335, 320, 307, 305, 288, 285, 257, 253, 167, 153, 150, 148, 132, 78, 72, 57, 52, 39, 35, 31, 23]}, "positions_Å": "O92 -0.72 0.74 15.75; H93 -0.26 1.56 15.98; O98 7.48 2.79 16.15; H99 6.74 2.75 16.79; Hf102 3.50 3.95 16.97; C103 3.98 5.58 18.82; C104 4.46 6.18 17.63; C105 3.34 6.43 16.80; C106 2.18 5.97 17.46; C107 2.58 5.43 18.71; H108 4.59 5.25 19.65; H109 5.48 6.38 17.38; H110 3.38 6.85 15.81; H111 1.17 6.01 17.09; H112 1.93 5.00 19.46; C113 2.81 1.53 16.68; C114 2.01 2.07 17.72; C115 1.18 3.06 17.16; C116 1.49 3.16 15.78; C117 2.48 2.19 15.49; H118 3.56 0.76 16.79; H119 2.04 1.78 18.76; H120 0.45 3.67 17.68; H121 1.03 3.84 15.08; H122 2.95 2.04 14.53; Cl123 4.72 4.29 14.94; Cl124 5.24 2.79 18.24"}, "reactions": [{"sort": "exchange of its Cl with the face's O–H", "equation": "O–H* + HfCp₂Cl₂ → O–Hf(C₅H₅)₂Cl* + HCl", "reacting_bonds": {"where_the_path's_search_began": "at an OH bonded to one Si, with that group's own hydrogen", "bonds_to_form": ["H101–Cl124", "Hf102–O100"], "bonds_to_break": ["O100–H101"], "bonds_free_to_break_or_stay": ["Hf102–Cl124"]}, "outcome": "Two saddles were found on the path. Another proposed path has a saddle 0.41 eV lower in r²SCAN+rVV10, but was passed over, as its product was poorer or its other stages higher or not found.", "reference": "Its energies count from the prepared surface, unlike the binding's. A barrier from the bound molecule, and the rates, take each state from its own form of the surface, and the plain difference of the two states' energies is 0.02 eV larger.", "values": [{"quantity": "barrier, from the bound molecule to the highest saddle", "eV": {"r²SCAN+rVV10": 0.87, "HSE06-D3(BJ)": 1.04, "optB88-vdW": 1.03, "rev-vdW-DF2": 0.93, "ωB97M-V": 0.96}, "agreement": "The slab's 5 methods with dispersion span 0.17 eV, or 20% of r²SCAN+rVV10's value."}, {"quantity": "energy of the highest saddle, from the reactants apart", "eV": {"r²SCAN+rVV10": -0.45, "HSE06-D3(BJ)": -0.47, "optB88-vdW": -0.53, "rev-vdW-DF2": -0.29, "ωB97M-V": -0.43}, "agreement": "The slab's 5 methods with dispersion agree on the sign, and span 0.24 eV, or 53% of r²SCAN+rVV10's value."}, {"quantity": "reaction energy with all the products on the surface, from the reactants apart", "eV": {"r²SCAN+rVV10": -0.53, "HSE06-D3(BJ)": -0.53, "optB88-vdW": -0.67, "rev-vdW-DF2": -0.41, "ωB97M-V": -0.53}, "agreement": "The slab's 5 methods with dispersion agree on the sign, and span 0.26 eV, or 49% of r²SCAN+rVV10's value."}, {"quantity": "reaction energy with the by-product in the gas, from the reactants apart", "eV": {"r²SCAN+rVV10": -0.23, "HSE06-D3(BJ)": -0.26, "optB88-vdW": -0.34, "rev-vdW-DF2": -0.16, "ωB97M-V": -0.26}, "agreement": "The slab's 5 methods with dispersion agree on the sign, and span 0.18 eV, or 78% of r²SCAN+rVV10's value."}, {"quantity": "desorption energy of the by-product, which includes the surface's relaxation afterwards, with no barrier searched for", "eV": {"r²SCAN+rVV10": 0.3, "HSE06-D3(BJ)": 0.27, "optB88-vdW": 0.33, "rev-vdW-DF2": 0.26, "ωB97M-V": 0.26}, "agreement": "The slab's 5 methods with dispersion agree on the sign, and span 0.07 eV, or 23% of r²SCAN+rVV10's value."}], "states": [{"state": "the path's start", "is": "a minimum", "energy_eV": -1.26, "lengths_Å": {"H101–Cl124": 2.18, "Hf102–O100": 4.46, "O100–H101": 0.97, "Hf102–Cl124": 2.47}, "bonded_neighbours_Å": {"O100": "H101 0.97, Si79 1.62", "H101": "O100 0.97", "Hf102": "Cl123 2.39, Cl124 2.47, 10 C at 2.46 to 2.52", "Cl124": "Hf102 2.47"}, "bader_charges_e": {"O100": -1.47, "H101": 0.63, "Hf102": 2.24, "Cl124": -0.69, "sum over the atoms from the gas": 0.07}, "gap_eV": {"r²SCAN+rVV10": 3.58, "HSE06-D3(BJ)": 4.39}, "dipole_e_Å": -0.41}, {"state": "saddle 1", "is": "a saddle", "energy_eV": -0.49, "lengths_Å": {"H101–Cl124": 2.15, "Hf102–O100": 2.95, "O100–H101": 0.97, "Hf102–Cl124": 2.53}, "angles_deg": {"O100–H101–Cl124": 130, "Hf102–Cl124–H101": 81, "H101–O100–Hf102": 86, "Cl124–Hf102–O100": 63}, "imaginary_wavenumber_per_cm": 21, "bonded_neighbours_Å": {"O100": "H101 0.97, Si79 1.63", "H101": "O100 0.97", "Hf102": "10 C at 2.46 to 2.54, Cl123 2.48, Cl124 2.53", "Cl124": "Hf102 2.53"}, "bader_charges_e": {"O100": -1.48, "H101": 0.62, "Hf102": 2.25, "Cl124": -0.68}, "gap_eV": {"r²SCAN+rVV10": 4.01, "HSE06-D3(BJ)": 4.83}, "dipole_e_Å": 0.18}, {"state": "intermediate 1", "is": "a minimum", "energy_eV": -0.64, "lengths_Å": {"H101–Cl124": 2.02, "Hf102–O100": 2.36, "O100–H101": 0.99, "Hf102–Cl124": 2.66}}, {"state": "saddle 2", "is": "a saddle", "energy_eV": -0.45, "lengths_Å": {"H101–Cl124": 1.72, "Hf102–O100": 2.19, "O100–H101": 1.08, "Hf102–Cl124": 3.46}, "angles_deg": {"O100–H101–Cl124": 162, "Hf102–Cl124–H101": 46, "H101–O100–Hf102": 99, "Cl124–Hf102–O100": 53}, "imaginary_wavenumber_per_cm": 39, "bonded_neighbours_Å": {"O100": "H101 1.08, Si79 1.66, Hf102 2.19", "H101": "O100 1.08", "Hf102": "O100 2.19, Cl123 2.43, 10 C at 2.46 to 2.51", "Cl124": "none"}, "bader_charges_e": {"O100": -1.49, "H101": 0.6, "Hf102": 2.3, "Cl124": -0.7}, "gap_eV": {"r²SCAN+rVV10": 3.51, "HSE06-D3(BJ)": 4.34}, "dipole_e_Å": 0.28}, {"state": "the path's end", "is": "a minimum", "energy_eV": -0.53, "lengths_Å": {"H101–Cl124": 1.35, "Hf102–O100": 2.06, "O100–H101": 1.62, "Hf102–Cl124": 4.02}, "bonded_neighbours_Å": {"O100": "Si79 1.63, Hf102 2.06", "H101": "Cl124 1.35", "Hf102": "O100 2.06, Cl123 2.42, 10 C at 2.47 to 2.53", "Cl124": "H101 1.35"}, "bader_charges_e": {"O100": -1.51, "H101": 0.42, "Hf102": 2.32, "Cl124": -0.46}, "gap_eV": {"r²SCAN+rVV10": 3.75, "HSE06-D3(BJ)": 4.57}, "dipole_e_Å": 0.23}, {"state": "the surface after the step", "is": "a minimum", "lengths_Å": {"Hf102–O100": 1.97}, "bonded_neighbours_Å": {"O100": "Si79 1.60, Hf102 1.97", "Hf102": "O100 1.97, Cl123 2.44, 10 C at 2.45 to 2.54"}, "bader_charges_e": {"O100": -1.51, "Hf102": 2.34}, "gap_eV": {"r²SCAN+rVV10": 4.05, "HSE06-D3(BJ)": 4.86}, "band_edges_from_the_vacuum_eV": {"r²SCAN+rVV10": {"highest_filled": -6.08, "lowest_empty": -2.03}, "HSE06-D3(BJ)": {"highest_filled": -6.52, "lowest_empty": -1.65}}, "dipole_e_Å": 0.17}, {"state": "the leaving gas", "is": "a molecule of HCl", "lengths_Å": {"H101–Cl124": 1.28}, "bonded_neighbours_Å": {"H101": "Cl124 1.28", "Cl124": "H101 1.28"}, "bader_charges_e": {"H101": 0.29, "Cl124": -0.29}, "homo_lumo_gap_eV": {"r²SCAN+rVV10": 7.77, "HSE06-D3(BJ)": 8.29}}], "vibrations_at_its_top": {"method": "r²SCAN+rVV10, harmonic, with imaginary wavenumbers written as negative", "moving_atoms": "C10H12Cl2HfO", "zero_point_energy_less_the_reactants_eV": -0.01, "wavenumbers_per_cm": [3295, 3268, 3260, 3255, 3249, 3246, 3239, 3233, 3225, 3221, 3217, 1908, 1473, 1471, 1463, 1460, 1400, 1399, 1392, 1388, 1284, 1279, 1231, 1155, 1151, 1093, 1089, 1084, 1080, 1044, 1041, 1033, 1029, 968, 948, 942, 937, 925, 882, 867, 861, 861, 858, 854, 847, 840, 837, 830, 824, 721, 627, 625, 618, 614, 611, 466, 323, 314, 309, 301, 277, 271, 264, 256, 169, 168, 161, 142, 132, 117, 89, 82, 72, 63, 48, 37, 26, -33]}, "positions_Å": {"saddle 2": "Si79 11.23 6.62 14.89; O100 11.33 5.36 15.97; H101 11.98 4.56 15.68; Hf102 11.47 5.13 18.15; C103 13.21 5.53 19.89; C104 13.87 5.08 18.72; C105 13.73 6.10 17.74; C106 12.96 7.14 18.29; C107 12.63 6.79 19.62; H108 13.16 5.01 20.83; H109 14.38 4.14 18.58; H110 14.11 6.04 16.73; H111 12.64 8.03 17.78; H112 12.04 7.38 20.30; C113 11.39 2.67 18.47; C114 11.31 3.22 19.76; C115 10.10 3.95 19.85; C116 9.41 3.78 18.63; C117 10.20 3.01 17.77; H118 12.20 2.07 18.07; H119 12.05 3.11 20.54; H120 9.75 4.51 20.71; H121 8.43 4.19 18.40; H122 9.95 2.72 16.76; Cl123 9.76 6.84 18.21; Cl124 13.17 3.31 15.74", "the surface after the step": "Si79 11.21 6.71 14.93; O100 11.38 5.61 16.07; Hf102 11.43 5.24 18.01; C103 12.91 5.84 19.94; C104 13.75 5.68 18.81; C105 13.46 6.72 17.90; C106 12.42 7.51 18.45; C107 12.10 6.97 19.72; H108 12.89 5.20 20.82; H109 14.50 4.91 18.67; H110 13.92 6.86 16.94; H111 11.95 8.35 17.98; H112 11.33 7.34 20.38; C113 12.08 2.97 17.36; C114 12.22 2.98 18.76; C115 10.94 3.14 19.33; C116 9.99 3.17 18.28; C117 10.69 3.07 17.06; H118 12.88 2.90 16.63; H119 13.15 2.91 19.31; H120 10.71 3.20 20.39; H121 8.92 3.27 18.37; H122 10.25 3.16 16.08; Cl123 9.26 6.22 18.52"}}, {"sort": "exchange of its C₅H₅ with the face's O–H", "equation": "O–H* + HfCp₂Cl₂ → O–Hf(C₅H₅)Cl₂* + CpH", "reacting_bonds": {"where_the_path's_search_began": "at an OH bonded to one Si, with the proton of a neighbour, an OH bonded to one Si", "bonds_to_form": ["H99–C103", "Hf102–O96"], "bonds_to_break": ["O98–H99"], "pairs_that_the_search_drew_together": ["H97–O98"], "bonds_free_to_break_or_stay": ["Hf102–C103", "Hf102–C104", "Hf102–C105", "Hf102–C106", "Hf102–C107", "O96–H97"]}, "outcome": "One saddle was found on the path.", "reference": "Its energies count from the prepared surface, unlike the binding's. A barrier from the bound molecule, and the rates, take each state from its own form of the surface, and the plain difference of the two states' energies is 0.02 eV larger.", "values": [{"quantity": "barrier, from the bound molecule to the highest saddle", "eV": {"r²SCAN+rVV10": 1.38, "HSE06-D3(BJ)": 1.63, "optB88-vdW": 1.47, "rev-vdW-DF2": 1.43, "ωB97M-V": 1.58}, "agreement": "The slab's 5 methods with dispersion span 0.25 eV, or 18% of r²SCAN+rVV10's value."}, {"quantity": "energy of the highest saddle, from the reactants apart", "eV": {"r²SCAN+rVV10": 0.07, "HSE06-D3(BJ)": 0.12, "optB88-vdW": -0.09, "rev-vdW-DF2": 0.21, "ωB97M-V": 0.19}, "agreement": "The slab's 5 methods with dispersion disagree on the sign, and span 0.30 eV, about a value near zero."}, {"quantity": "reaction energy with all the products on the surface, from the reactants apart", "eV": {"r²SCAN+rVV10": -1.1, "HSE06-D3(BJ)": -1.17, "optB88-vdW": -1.39, "rev-vdW-DF2": -0.97, "ωB97M-V": -1.18}, "agreement": "The slab's 5 methods with dispersion agree on the sign, and span 0.42 eV, or 38% of r²SCAN+rVV10's value."}, {"quantity": "reaction energy with the by-product in the gas, from the reactants apart", "eV": {"r²SCAN+rVV10": -0.76, "HSE06-D3(BJ)": -0.78, "optB88-vdW": -0.88, "rev-vdW-DF2": -0.67, "ωB97M-V": -0.78}, "agreement": "The slab's 5 methods with dispersion agree on the sign, and span 0.21 eV, or 28% of r²SCAN+rVV10's value."}, {"quantity": "desorption energy of the by-product, which includes the surface's relaxation afterwards, with no barrier searched for", "eV": {"r²SCAN+rVV10": 0.34, "HSE06-D3(BJ)": 0.39, "optB88-vdW": 0.51, "rev-vdW-DF2": 0.3, "ωB97M-V": 0.4}, "agreement": "The slab's 5 methods with dispersion agree on the sign, and span 0.21 eV, or 62% of r²SCAN+rVV10's value."}], "states": [{"state": "the saddle", "is": "a saddle", "energy_eV": 0.07, "lengths_Å": {"H99–C103": 1.4, "Hf102–O96": 2.35, "O98–H99": 1.29, "H97–O98": 2.04, "Hf102–C103": 3.81, "Hf102–C104": 3.27, "Hf102–C105": 2.6, "Hf102–C106": 3.0, "Hf102–C107": 3.71, "O96–H97": 0.97}, "angles_deg": {"O98–H99–C103": 167, "Hf102–C103–H99": 36, "C103–Hf102–O96": 77, "C104–Hf102–O96": 97, "C105–Hf102–O96": 96, "C106–Hf102–O96": 68, "C107–Hf102–O96": 61, "H97–O96–Hf102": 100}, "imaginary_wavenumber_per_cm": 923, "bonded_neighbours_Å": {"O96": "H97 0.97, Si72 1.65, Hf102 2.35", "H97": "O96 0.97", "O98": "Si74 1.61, Hf102 2.16", "H99": "C103 1.40", "Hf102": "O98 2.16, O96 2.35, Cl123 2.40, Cl124 2.51, C113 2.50, C117 2.51, C114 2.52, C116 2.52, C115 2.53, C105 2.60", "C103": "H108 1.08, H99 1.40, C104 1.42, C107 1.44", "C104": "H109 1.08, C105 1.40, C103 1.42", "C105": "H110 1.08, C104 1.40, C106 1.44, Hf102 2.60", "C106": "H111 1.08, C107 1.38, C105 1.44", "C107": "H112 1.08, C106 1.38, C103 1.44"}, "bader_charges_e": {"O96": -1.47, "H97": 0.64, "O98": -1.49, "H99": 0.44, "Hf102": 2.42, "C103": -0.19, "C104": -0.04, "C105": -0.24, "C106": -0.1, "C107": -0.05}, "gap_eV": {"r²SCAN+rVV10": 3.18, "HSE06-D3(BJ)": 3.99}, "dipole_e_Å": -0.6}, {"state": "the path's end", "is": "a minimum", "energy_eV": -1.1, "lengths_Å": {"H99–C103": 1.09, "Hf102–O96": 2.33, "O98–H99": 2.66, "H97–O98": 1.97, "Hf102–C103": 3.86, "Hf102–C104": 3.07, "Hf102–C105": 3.3, "Hf102–C106": 4.1, "Hf102–C107": 4.37, "O96–H97": 0.98}, "bonded_neighbours_Å": {"O96": "H97 0.98, Si72 1.65, Hf102 2.33", "H97": "O96 0.98", "O98": "Si74 1.57, Hf102 2.01", "H99": "C103 1.09", "Hf102": "O98 2.01, O96 2.33, Cl123 2.39, Cl124 2.46, C116 2.51, C115 2.52, C117 2.52, C114 2.57, C113 2.57", "C103": "H99 1.09, H108 1.10, C107 1.49, C104 1.49", "C104": "H109 1.08, C105 1.36, C103 1.49", "C105": "H110 1.08, C104 1.36, C106 1.46", "C106": "H111 1.08, C107 1.35, C105 1.46", "C107": "H112 1.08, C106 1.35, C103 1.49"}, "bader_charges_e": {"O96": -1.47, "H97": 0.65, "O98": -1.53, "H99": 0.08, "Hf102": 2.46, "C103": 0.02, "C104": -0.12, "C105": -0.06, "C106": -0.04, "C107": -0.03}, "gap_eV": {"r²SCAN+rVV10": 3.47, "HSE06-D3(BJ)": 4.27}, "dipole_e_Å": -0.56, "other_bonds_since_the_reactants": "O98–Hf102 formed"}, {"state": "the surface after the step", "is": "a minimum", "lengths_Å": {"Hf102–O96": 2.26, "H97–O98": 2.17, "O96–H97": 0.98}, "bonded_neighbours_Å": {"O96": "H97 0.98, Si72 1.66, Hf102 2.26", "H97": "O96 0.98", "O98": "Si74 1.57, Hf102 1.99", "Hf102": "O98 1.99, O96 2.26, Cl123 2.39, Cl124 2.44, C113 2.47, C117 2.47, C116 2.48, C114 2.48, C115 2.49"}, "bader_charges_e": {"O96": -1.46, "H97": 0.65, "O98": -1.53, "Hf102": 2.47}, "gap_eV": {"r²SCAN+rVV10": 4.41, "HSE06-D3(BJ)": 5.27}, "band_edges_from_the_vacuum_eV": {"r²SCAN+rVV10": {"highest_filled": -6.87, "lowest_empty": -2.47}, "HSE06-D3(BJ)": {"highest_filled": -7.37, "lowest_empty": -2.1}}, "dipole_e_Å": -0.54, "other_bonds_since_the_reactants": "O98–Hf102 formed"}], "notes_on_the_results": {"doubts": ["A neighbouring proton served, and at the path's end its group hasn't got the reacting group's own in return."]}}], "rates": {"about": "Rates are by transition-state theory, from each named method's energies on r²SCAN+rVV10's structures, with a value for each temperature. The spread is the range of the methods' logarithms. rev-vdW-DF2 and optB88-vdW are close kin, so their agreement shows little. Gases are ideal, with their translation, rigid rotation, symmetry number and spin. Calculated vibrations are r²SCAN+rVV10's harmonic ones, of the whole molecule and of the surface's light atoms that it engages. A small imaginary one counts as real, and any under 50 cm⁻¹ is raised to that. Estimated vibrations come from a rule of ours, which turns a gas's rigid motions into soft vibrations and is fitted to calculated ones, so their prefactors are only typical ones. On 919 calculated states, most of them outside that fit, it misses the free energy's thermal part by 12% on average (about 13-fold in a rate at 280 °C), and by far more with bulky ligands, so it's shifted to match a like calculated state where there is one. Every site is taken to cover 0.2 nm², to match the calculated one, to ignore its neighbours and to trap each molecule that strikes it while it's empty. Desorption follows from that by detailed balance. “At once” marks a constant over kT/h, about 10¹³ s⁻¹, where this theory fails and no spread is given. A reaction's rate is how fast an unreacted site is converted for good, if that were its only reaction. A product can fall back until its by-product leaves, or until a further step uses it up, which is assumed to take a second. Only the time that a site spends unreacted is counted, so a rate can exceed that step's. The rate includes the wait for a molecule, so it can't exceed the collisions, and methods that all reach that limit may still differ on the barrier. Tunnelling, other conformers and a weakly bound molecule's free gliding are left out, so the spread isn't the whole error. These are single steps on an ideal face, and not rates of growth.", "celsius": [150, 250, 350, 450], "gas_pressure_Pa": 10, "log10_collisions_with_a_site_per_second": [4.1, 4.1, 4.0, 4.0], "the_whole_molecule": {"vibrations": "calculated", "entropy_of_adsorption_J_per_mol_K_at_250_C_and_1_bar": -201, "desorption": {"log10_prefactor_per_second_at_250_C": 18.4, "arrhenius_activation_energy_eV_at_250_C": {"r²SCAN+rVV10": 1.21, "rev-vdW-DF2": 1.11, "optB88-vdW": 1.46, "HSE06-D3(BJ)": 1.41, "ωB97M-V": 1.29}, "log10_rate_constant_per_second": {"r²SCAN+rVV10": [4.0, 6.7, 8.6, 9.9], "rev-vdW-DF2": [5.1, 7.6, 9.3, 10.6], "optB88-vdW": [1.0, 4.3, 6.6, 8.2], "HSE06-D3(BJ)": [1.6, 4.8, 7.0, 8.5], "ωB97M-V": [3.0, 6.0, 7.9, 9.4], "spread": [4.1, 3.3, 2.7, 2.4]}}, "log10_share_of_sites_taken_if_it_did_not_react": {"r²SCAN+rVV10": [-0.2, -2.7, -4.5, -5.9], "rev-vdW-DF2": [-1.0, -3.6, -5.3, -6.6], "optB88-vdW": [0.0, -0.4, -2.5, -4.2], "HSE06-D3(BJ)": [0.0, -0.8, -3.0, -4.5], "ωB97M-V": [0.0, -1.9, -3.9, -5.3], "spread": [1.0, 3.2, 2.8, 2.4]}}, "reactions": [{"equation": "O–H* + HfCp₂Cl₂ → O–Hf(C₅H₅)₂Cl* + HCl", "vibrations": "calculated", "over_its_transition_state_from_the_bound_molecule": {"log10_prefactor_per_second_at_250_C": 11.3, "arrhenius_activation_energy_eV_at_250_C": {"r²SCAN+rVV10": 0.79, "rev-vdW-DF2": 0.85, "optB88-vdW": 0.95, "HSE06-D3(BJ)": 0.97, "ωB97M-V": 0.88}, "log10_rate_constant_per_second": {"r²SCAN+rVV10": [1.9, 3.7, 4.9, 5.8], "rev-vdW-DF2": [1.2, 3.1, 4.4, 5.4], "optB88-vdW": [0.0, 2.1, 3.6, 4.7], "HSE06-D3(BJ)": [-0.2, 2.0, 3.5, 4.6], "ωB97M-V": [0.8, 2.8, 4.2, 5.2], "spread": [2.1, 1.7, 1.4, 1.2]}}, "log10_reverse_rate_constant_per_second": {"r²SCAN+rVV10": [10.3, 10.5, 10.7, 10.7], "rev-vdW-DF2": [9.8, 10.1, 10.3, 10.5], "optB88-vdW": [9.7, 10.0, 10.2, 10.4], "HSE06-D3(BJ)": [10.5, 10.7, 10.8, 10.8], "ωB97M-V": [10.1, 10.4, 10.5, 10.6], "spread": [0.8, 0.7, 0.6, 0.4]}, "desorption_of_its_by_product": {"log10_rate_constant_per_second": {"r²SCAN+rVV10": [12.8, "at once", "at once", "at once"], "rev-vdW-DF2": ["at once", "at once", "at once", "at once"], "optB88-vdW": [12.4, "at once", "at once", "at once"], "HSE06-D3(BJ)": ["at once", "at once", "at once", "at once"], "ωB97M-V": ["at once", "at once", "at once", "at once"]}}, "log10_chance_that_a_colliding_molecule_reacts_before_it_leaves": {"r²SCAN+rVV10": [-2.0, -3.0, -3.6, -4.1], "rev-vdW-DF2": [-3.9, -4.5, -4.9, -5.2], "optB88-vdW": [-1.1, -2.2, -3.0, -3.5], "HSE06-D3(BJ)": [-1.8, -2.8, -3.5, -4.0], "ωB97M-V": [-2.2, -3.1, -3.8, -4.2], "spread": [2.8, 2.3, 1.9, 1.7]}, "log10_rate_per_site_per_second_if_it_were_the_only_reaction": {"r²SCAN+rVV10": [1.7, 1.1, 0.4, -0.1], "rev-vdW-DF2": [0.2, -0.4, -0.9, -1.2], "optB88-vdW": [0.0, 1.7, 1.1, 0.5], "HSE06-D3(BJ)": [-0.2, 1.2, 0.5, 0.0], "ωB97M-V": [0.8, 0.9, 0.3, -0.2], "spread": [1.9, 2.1, 2.0, 1.7]}}, {"equation": "O–H* + HfCp₂Cl₂ → O–Hf(C₅H₅)Cl₂* + CpH", "vibrations": "calculated and estimated", "over_its_transition_state_from_the_bound_molecule": {"log10_prefactor_per_second_at_250_C": 11.3, "log10_rate_constant_per_second": {"r²SCAN+rVV10": [-3.6, -0.8, 1.2, 2.6], "rev-vdW-DF2": [-4.1, -1.2, 0.8, 2.3], "optB88-vdW": [-4.7, -1.6, 0.4, 1.9], "HSE06-D3(BJ)": [-6.5, -3.1, -0.8, 0.9], "ωB97M-V": [-6.0, -2.6, -0.4, 1.2], "spread": [2.9, 2.3, 2.0, 1.7]}}, "log10_rate_per_site_per_second_if_it_were_the_only_reaction": {"r²SCAN+rVV10": [-3.8, -3.4, -3.4, -3.3], "rev-vdW-DF2": [-5.1, -4.7, -4.5, -4.3], "optB88-vdW": [-4.7, -2.1, -2.1, -2.2], "HSE06-D3(BJ)": [-6.5, -3.9, -3.8, -3.7], "ωB97M-V": [-6.0, -4.5, -4.3, -4.1], "spread": [2.7, 2.6, 2.4, 2.1]}}]}, "run_times": ["placing of the adsorbate's starts, by geometry alone: 5 s on 4 vCPUs (Intel Xeon).", "relaxations with a learned potential, and not DFT, 2 runs (124 atoms): 3 to 116 s each on one shared H100.", "anneals by molecular dynamics, and relaxations with a learned potential, and not DFT, 3 runs (113 to 124 atoms): 14 to 66 s each on one shared H100.", "search for poses with the learned potential PET-MAD-S 1.6.0 and D3 (124 atoms): 1,350 s on 16 vCPUs (AMD EPYC).", "r²SCAN+rVV10 relaxation, with the learned potential PET-MAD choosing the steps, 16 runs (101 to 124 atoms): 36 to 538 s each on 16 vCPUs (AMD EPYC).", "r²SCAN+rVV10 single point, with a search for lower electronic states, 19 runs (101 to 124 atoms): 47 to 160 s each on 16 vCPUs (AMD EPYC).", "r²SCAN+rVV10 relaxation of a molecule in the DFT code, with the learned potential PET-MAD choosing the steps (23 atoms): 36 s on 16 vCPUs (AMD EPYC).", "r²SCAN+rVV10 single point of a molecule in the DFT code, with a search for lower electronic states (23 atoms): 37 s on 16 vCPUs (AMD EPYC).", "search for the step's paths with the learned potential PET-MAD and D3(BJ), 2 runs (124 atoms): 7,194 to 7,901 s each on 16 vCPUs (AMD EPYC).", "first guesses at the step's saddles with the learned potential PET-MAD and D3(BJ), 2 runs (124 atoms): 370 to 460 s each on 16 vCPUs (AMD EPYC).", "searches for saddles and their ends with a learned potential, and not DFT, 6 runs (124 atoms): 36 to 391 s each on one shared H100.", "turning groups about their bonds, with no energies, 2 runs: 2 s each on 4 vCPUs (AMD EPYC).", "checks of the proposed structures with the learned potential PET-MAD and D3(BJ), 2 runs (124 atoms): 483 to 2,054 s each on 8 vCPUs (AMD EPYC, Intel Xeon).", "r²SCAN+rVV10 search for saddles and their ends in the DFT code, with the learned potential PET-MAD choosing the steps, 2 runs (124 atoms): 2,488 to 2,904 s each on 16 vCPUs (AMD EPYC).", "r²SCAN+rVV10 relaxation of a molecule in the DFT code, with the learned potential PET-MAD choosing the steps, 2 runs (2 to 11 atoms): 23 to 43 s each on 8 vCPUs (AMD EPYC, Intel Xeon).", "r²SCAN+rVV10 single point of a molecule in the DFT code, with a search for lower electronic states, 2 runs (2 to 11 atoms): 20 to 84 s each on 8 vCPUs (AMD EPYC, Intel Xeon).", "rev-vdW-DF2 single point of a molecule in the DFT code, with a search for lower electronic states (23 atoms): 25 s on 16 vCPUs (AMD EPYC).", "optB88-vdW single point of a molecule in the DFT code, with a search for lower electronic states (23 atoms): 30 s on 16 vCPUs (AMD EPYC).", "HSE06-D3(BJ) single point of a molecule in the DFT code, with a search for lower electronic states (23 atoms): 10 s on one H200.", "ωB97M-V single point of a molecule in the DFT code, with a search for lower electronic states (23 atoms): 17 s on one H200.", "rev-vdW-DF2 single point of a molecule in the DFT code, with a search for lower electronic states, 2 runs (2 to 11 atoms): 17 to 27 s each on 8 vCPUs (AMD EPYC).", "optB88-vdW single point of a molecule in the DFT code, with a search for lower electronic states, 2 runs (2 to 11 atoms): 17 to 27 s each on 8 vCPUs (AMD EPYC).", "HSE06-D3(BJ) single point of a molecule in the DFT code, with a search for lower electronic states, 2 runs (2 to 11 atoms): 15 to 33 s each on 8 vCPUs (AMD EPYC).", "ωB97M-V single point of a molecule in the DFT code, with a search for lower electronic states, 2 runs (2 to 11 atoms): 41 to 95 s each on 8 vCPUs (AMD EPYC).", "rev-vdW-DF2 single point, with a search for lower electronic states, 3 runs (101 to 124 atoms): 30 to 100 s each on 16 vCPUs (AMD EPYC).", "optB88-vdW single point, with a search for lower electronic states, 3 runs (101 to 124 atoms): 29 to 99 s each on 16 vCPUs (AMD EPYC).", "HSE06-D3(BJ) single point, with a search for lower electronic states, 3 runs (101 to 124 atoms): 13 to 19 s each on one H200.", "ωB97M-V single point, with a search for lower electronic states, 2 runs (101 to 124 atoms): 31 to 34 s each on one H200.", "rev-vdW-DF2 single points on 5 structures in the DFT code, with a search for lower electronic states (124 atoms): 392 s on 16 vCPUs (AMD EPYC).", "optB88-vdW single points on 5 structures in the DFT code, with a search for lower electronic states (124 atoms): 377 s on 16 vCPUs (AMD EPYC).", "HSE06-D3(BJ) single points on 5 structures in the DFT code, with a search for lower electronic states (124 atoms): 75 s on one H200.", "ωB97M-V single points on 5 structures in the DFT code, with a search for lower electronic states (124 atoms): 172 s on one H200.", "r²SCAN+rVV10 search for saddles and their ends in the DFT code, with the learned potential PET-MAD choosing the steps, 2 runs (124 atoms): 404 to 469 s each on one H200.", "rev-vdW-DF2 single points on 4 structures in the DFT code, with a search for lower electronic states (124 atoms): 231 s on 16 vCPUs (AMD EPYC).", "optB88-vdW single points on 4 structures in the DFT code, with a search for lower electronic states (124 atoms): 282 s on 16 vCPUs (AMD EPYC).", "HSE06-D3(BJ) single points on 4 structures in the DFT code, with a search for lower electronic states (124 atoms): 54 s on one H200.", "ωB97M-V single points on 4 structures in the DFT code, with a search for lower electronic states (124 atoms): 169 s on one H200.", "r²SCAN+rVV10 force constants by finite differences in the DFT code, 12 runs (23 to 124 atoms): 97 to 1,484 s each on 16 vCPUs (AMD EPYC).", "ωB97M-V single point, with a search for lower electronic states (101 atoms): 27 s on one H100.", "r²SCAN+rVV10 force constants by finite differences in the DFT code (2 atoms): 55 s on 8 vCPUs (AMD EPYC)."]}